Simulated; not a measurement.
{"formula": "Sr3RuN3", "space_group": "Cmcm", "property": "magnetic ordering temperature, exchange couplings and magnons", "method": {"name": "r²SCAN fit to collinear orders' energies, with a classical Monte Carlo", "program": "The DFT code and UppASD 6.0.2", "known_error": "On insulators in our tests, it came within a quarter of the measured ordering temperature for 8 of 17, and was mostly too high."}, "notes": ["These values belong to the calculated collinear order, which may well not be the real one, and another order would have others.", "The couplings are from the energies of collinear orders, with the relaxed crystal held. 16 runs were made, in cells of up to 28 atoms. The k-meshes have 45 to 90 points.", "The model leaves out anisotropy, which can hold a collinear order against a small gain.", "The Curie–Weiss temperature is much rougher than an ordering temperature, and can have the wrong sign where couplings compete.", "A coupling's neighbours are the number of such pairs that an atom of its first site has, on average.", "With the same couplings, quantum spins S would have mean-field and Curie–Weiss temperatures (S + 1)/S times as large as these classical ones.", "The remaining notes are on the crystal's structure and ground state.", "r²SCAN can choose the wrong magnetic order, or give one to a crystal that really has none."], "caution": "Some of these results are doubtful; see the notes after them.", "structure": {"cell": {"a": 8.849, "b": 10.809, "c": 5.374}, "sites": [["Sr", "4c", 0, 0.1075, 0.25], ["Sr", "8g", 0.2093, 0.382, 0.25], ["Ru", "4c", 0, 0.6953, 0.25], ["N", "4c", 0, 0.8755, 0.25], ["N", "8g", 0.1939, 0.628, 0.25]], "relaxed_in": "r²SCAN", "starting_structure": "a calculated one from the Alexandria database"}, "values": {"neel_temperature_K": null, "mean_field_temperature_K": null, "curie_weiss_temperature_K": -117, "model_keeps_the_order": false, "magnon_bandwidth_meV": null, "mean_spins_with_what_they_induce_μB": {"Ru": 1.0}, "chief_couplings": [{"pair": "Ru–Ru", "distance_Å": 5.0, "neighbours": 2, "spins": "opposed", "J_meV": -6.41}, {"pair": "Ru–Ru", "distance_Å": 5.31, "neighbours": 4, "spins": "opposed", "J_meV": -2.16}, {"pair": "Ru–Ru", "distance_Å": 5.37, "neighbours": 2, "spins": "parallel", "J_meV": -3.79}, {"pair": "Ru–Ru", "distance_Å": 6.98, "neighbours": 4, "spins": "parallel", "J_meV": 0.42}, {"pair": "Ru–Ru", "distance_Å": 8.85, "neighbours": 2, "spins": "parallel", "J_meV": -1.46}]}, "ground_state": {"method": "r²SCAN", "program": "dft", "energy_above_hull_meV_per_atom": 0, "magnetic_order": "antiferromagnetic"}, "notes_on_the_results": {"notes": ["They are fitted to E = −Σ J e·e over pairs of unit vectors, so a positive J favours parallel spins. There are 7 couplings, out to 8.8 Å, which take in those of longer bonds. Of the couplings, 2 are too small to tell from none, and taken as none. The fit misses the energies by 0.37 meV per spin, where those energies span 22 meV per spin. So large a misfit could hide weak couplings that matter, so the results are rough.", "All of one atom's couplings add up to: Ru +12.6 meV. In such a sum each counts as positive where it favours this order. In the model, parallel spins lie 21 meV per spin above this order, with the structure held.", "Cooled in UppASD, the model ends in a spiral or canted state, 1.1 meV per spin below this order. That gain is 14.3% of the cooled state's energy. In that state the Ru–Ru pairs at 5.31 Å that are opposed in this order have a mean cosine of −0.37, and the Ru–Ru pairs at 5.37 Å that are parallel in this order have a mean cosine of −0.31.", "In a classical Monte Carlo (UppASD) the cooled state orders at 21 K, against 57 K in mean field. Since that state isn't the collinear order that was calculated, neither of its temperatures is given as a value.", "The remaining notes are on the crystal's structure and ground state.", "Calculated moments can open a gap as narrow as this crystal's in one that is really a metal, as r²SCAN's do in TaSe₂, though a real gap may also be wider.", "The ground state leaves out spin–orbit coupling, which is strong on Ru, and can change or remove the moments, and with them the order and any gap."]}, "run_times": {"this_property": ["r²SCAN single point, 2 runs (14 atoms, 90 k-points, spin-polarised): 21 to 35 s each on 4 vCPUs (AMD EPYC).", "r²SCAN single point, 14 runs (28 atoms, spin-polarised): from 10 s to 60 s (both of those: 54 k-points) on 16 vCPUs, summing to 5.1 min.", "UppASD, classical Heisenberg Monte Carlo temperature scan with the model's ground state (2 spins and 14 couplings per cell, supercells of some thousands of spins): 63 s on 16 vCPUs (AMD EPYC).", "Together these used 1.7 vCPU-hours."]}}